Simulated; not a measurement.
{"formula": "Sb8Se9S3", "space_group": "P-1", "property": "surface energy and band edges", "of": {"face": "(0 1 -1)", "termination": "2 Se, with 2 Se at 1.44 Å beneath it as cut"}, "method": {"name": "r²SCAN+rVV10 on a slab, with HSE06 for the band edges that are marked so", "program": "dft", "known_error": "In our tests on ten faces, ionisation energies were on average 0.4 eV off in HSE06 and 0.8 in r²SCAN, and up to 1.1 and 1.7 too low (MgO), and seven faces' affinities 0.3 and 0.4 eV off on average, and up to 0.9 and 1.2; the surface energy is untested."}, "notes": ["The band edges are the crystal's own, and leave out the face's states in the gap.", "Layers, chains or molecules can stay where the learned potential left them, with forces under the limit, so the outer atoms' moves are unsure.", "The cut isn't flat, but goes round some atoms.", "The slab is bare and stoichiometric. A learned potential (PET-OMat) chose its cut and starting positions, from which r²SCAN+rVV10 relaxed it, with its middle held. A reconstruction may have been missed.", "The values leave out spin–orbit coupling.", "The remaining notes are on the crystal's structure and ground state.", "Without spin–orbit coupling, a narrow gap in r²SCAN+rVV10 of a compound of Sb, Te, Hg or Tl can be too wide as well as too narrow."], "structure": {"cell": {"a": 7.898, "b": 11.54, "c": 12.559, "alpha": 90.37, "beta": 108.2, "gamma": 90.02}, "sites": [["Sb", "2i", 0.0493, 0.0288, 0.3581], ["Sb", "2i", 0.1053, 0.171, 0.9699], ["Sb", "2i", 0.1381, 0.6721, 0.5292], ["Sb", "2i", 0.1985, 0.5413, 0.1464], ["Sb", "2i", 0.3139, 0.4683, 0.8601], ["Sb", "2i", 0.3562, 0.3255, 0.4668], ["Sb", "2i", 0.3852, 0.8298, 0.0282], ["Sb", "2i", 0.4452, 0.9642, 0.6465], ["Se", "2i", 0.0241, 0.306, 0.7915], ["Se", "2i", 0.0596, 0.4459, 0.3689], ["Se", "2i", 0.098, 0.6306, 0.9469], ["Se", "2i", 0.2277, 0.8086, 0.7103], ["Se", "2i", 0.2669, 0.1867, 0.2876], ["Se", "2i", 0.3109, 0.0521, 0.8715], ["Se", "2i", 0.3503, 0.8682, 0.4486], ["Se", "2i", 0.4382, 0.5566, 0.6272], ["Se", "2i", 0.4806, 0.6962, 0.2111], ["S", "2i", 0.1478, 0.1194, 0.5452], ["S", "2i", 0.1834, 0.9383, 0.1169], ["S", "2i", 0.3996, 0.382, 0.0477]], "relaxed_in": "r²SCAN+rVV10", "starting_structure": "an ordered model of a disordered alloy, made by putting other elements into a structure from the Materials Project or the Crystallography Open Database and relaxing it with the learned potential PET-OMat", "slab": {"atoms": 120, "thickness_A": 25.0, "surface_cell": {"a": 7.9, "b": 17.0, "gamma": 76.7}}}, "values": {"surface_energy_J_per_m2": 0.27, "ionisation_energy_eV": 5.8, "electron_affinity_eV": 4.64, "ionisation_energy_hse06_eV": 6.0, "electron_affinity_hse06_eV": 4.51, "gap_at_face_eV": 1.03, "filled_surface_states_above_valence_top_eV": 0.12, "tensile_surface_stress_averaged_over_directions_N_per_m": 0.2, "outer_atoms_move_out_from_slab_middle_A": {"Se": -0.18}}, "ground_state": {"method": "r²SCAN+rVV10", "program": "dft", "energy_above_hull_meV_per_atom": 3, "magnetic_order": "none"}, "notes_on_the_results": {"notes": ["The cut breaks only long contacts, 9.2 Sb–Se (3.18 to 3.56 Å) and 1.5 Sb–S (3.22 Å) per nm², for the two new faces together."]}, "run_times": {"this_property": ["The learned potential PET-OMat, first guess at the structure, which DFT may not use (40 atoms): 11 s on 4 vCPUs (Intel Xeon).", "The learned potential PET-OMat, screening and relaxations of candidate slabs, 4 runs: from 2.2 min (at most 128 atoms, 1 face) to 12 min (at most 128 atoms, 15 faces) on 16 vCPUs (AMD EPYC), summing to 22 min.", "r²SCAN+rVV10 single point, 10 runs: from 22 s (40 atoms, 4 k-points, cell with vacuum) to 3.0 min (120 atoms, 8 k-points, cell with vacuum) on 16 vCPUs, summing to 16 min.", "r²SCAN+rVV10 single point, 3 runs (40 atoms): from 41 s (18 k-points) to 86 s (6 k-points, cell with vacuum) on 4 vCPUs, summing to 3.3 min.", "r²SCAN+rVV10 relaxation in a fixed cell, 2 runs (cell with vacuum): 5 s (40 atoms, 6 k-points, 6 steps) and 6 s (80 atoms, 3 k-points, 8 steps) on one H100 GPU.", "r²SCAN+rVV10 relaxation in a fixed cell, 4 runs (cell with vacuum): from 2.1 min (80 atoms, 3 k-points, 8 steps) to 3.5 min (120 atoms, 3 k-points, 9 steps) on 16 vCPUs (AMD EPYC), summing to 11 min.", "r²SCAN+rVV10 single point with band energies, 5 runs: from 14 s (40 atoms, 6 k-points, bands at 1 k-point) to 6.7 min (120 atoms, 8 k-points, bands at 11 k-points, cell with vacuum) on 16 vCPUs (AMD EPYC), summing to 18 min.", "HSE06 single point with band energies (40 atoms, 6 k-points, bands at 4 k-points): 57 s on 32 vCPUs (AMD EPYC).", "HSE06 single point (40 atoms, 4 k-points, cell with vacuum): 30 min on 16 vCPUs (AMD EPYC).", "HSE06 single point, 2 runs (80 atoms, cell with vacuum): 93 min (2 k-points) and 7.4 h (3 k-points) on 32 vCPUs (Intel Xeon).", "Together these used 314 vCPU-hours and 11 s of an H100.", "These runs were for 3 cuts of its faces together."]}}